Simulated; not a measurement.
{"film": "amorphous In–Zn oxide (In:Zn = 2:1)", "defect": "one added H", "method": "Plane-wave PAW DFT in VASP 6.6.1, with the potentials In_d, Ga_d_GW, Zn, O and H, at 450 eV, in a periodic amorphous cell of about 72 metal atoms, made self-consistent at the one k-point (¼, ¼, ¼). Each run begins with a rough one in PBEsol, which in a charged cell gives a BRMIX warning, as it starts from neutral atoms. Every run is a single point at a structure that r²SCAN relaxed in our DFT code, in a cell that a learned potential had quenched. A defect's structure is a minimum from a search about one site. It needn't be the lowest there, nor its charge the stable one. The cell has one defect for about 100 O, and a uniform background cancels any charge. Its O are matched to the perfect film's by the least movement, which also names any vacant site, and a distance from the defect is from the nearest of that site and its H. r²SCAN and LAK are meta-GGAs, and HSE06 is a screened hybrid. A shift is a core electron's binding energy, as XPS sees it, less its element's mean in the perfect cell. An initial-state shift has no hole, and is that of the depth of r²SCAN's 1s level, for the metals too. A shift with the hole comes from the cost in total energy of taking an electron from one atom's O 1s, In 3d, Ga 2p or Zn 2p shell and out of the cell, while the valence electrons relax, without spin, and the atoms and the other core electrons are held. That cost less the 1s level's depth is set against its mean over eight O, or two atoms of that metal, drawn at random from the perfect cell, and the difference is added to the initial-state shift. A defect's cell is aligned with the perfect one on the levels of the half of the atoms that lie furthest from the defect. The atoms described are any hydroxyl's O, the nearest metal to any H on metal and, where electrons are trapped, the nearby metal or pair of metals whose spheres gain most s electrons in r²SCAN. Beside an H, those must also match the metals that hold the electrons in our DFT code. If that leaves no O or no metal, the most changed one is added, which is that within 4 Å whose 1s level the defect moves most, up or down. In, Ga and Zn count as bonded to O within 2.65, 2.35 and 2.5 Å, and to H within 2.45, 2.2 and 2.25, and H to O within 1.3.", "film's_making": "The film is modelled by 8 cubic, periodic and stoichiometric cells of 168 atoms, with no surface and no hydrogen of their own. A learned potential cooled each from a melt, at 30 K/ps from 1,900 to 700 K, at no pressure. Most compositions were cooled more slowly, but those like this one then tend to crystallise. r²SCAN relaxed the cells to zero pressure, though a cube keeps a shear stress of about 1 GPa, and aged them: it put a vacancy (neutral, and +2) or a proton at each O, or a hydride beside each metal atom, relaxed, undid that and relaxed again, and kept any form that was over 0.04 eV lower with no O–O or metal–metal bond. A wider search can still find lower ones. A sputtered or ALD film isn't made so, and its structure may differ.", "known_errors": "An initial-state shift can have the wrong sign beside a defect: in our first 450 or so defects, r²SCAN's hole added 0.4 to 1.0 eV at a hydroxyl, and took 0.3 to 1.0 eV from a metal with trapped electrons, 0.2 ± 0.1 from a hydride's metal and 0.1 ± 0.2 from an O beside a vacancy. Beside a charged defect that was alone, with no free carriers, the shifts would be roughly 0.2 eV higher for each positive charge and lower for each negative one, which can be 100% of them, and that isn't added. The few drawn atoms leave the zero of the shifts with a hole unsure by about 0.04 eV, or 8% of a shift of 0.5 eV. In five defects' cells, a cutoff of 600 eV or four k-points moved r²SCAN's shifts by at most 0.01 eV, or 2% of their mean size. Between gases, such shifts were within about 5% of those of PySCF with all electrons, though each metal had only two or three gases. No larger cell was tried, and no second code has repeated a film.", "lab_check": "Against hydroxyls' measured O 1s shifts in eight crystalline hydroxides and oxyhydroxides, r²SCAN's were 14% (0.16 eV) off on average, mostly too small, which passes our bar of 25%. LAK's and HSE06's were 12% off. In amorphous InGaZnO₄, ZnGa₂O₄ and ZnAl₂O₄, seven separations of O 1s from a metal's line, less the same in that metal's own oxide, were 92% (0.23 eV) off in r²SCAN, which misses that bar, though the sources themselves scatter by 0.1 to 0.3 eV. The shifts of metal–metal bonds in GaSe and InSe had the right sign and were 33% too small, but are too few for a test. No shift at a vacancy or a hydride was checked.", "series": "XPS shifts: added H atoms in amorphous In–Zn oxide (In:Zn = 2:1)", "cell": {"name": "cell 2, site 166", "atoms_with_no_defect": "In48 Zn24 O96", "side_Å": 13.0, "film's_density_g/cm³": 6.48}, "charge": "−1", "hydrogen_is": "H on metal", "atoms_within_4_Å_of_the_defect_or_described_below,_by_their_numbers_in_this_cell,_xyz_in_Å": "H 168: 0.00 0.00 0.00; Zn 65: -1.31 0.57 0.95; In 44: 0.71 0.01 -1.68; O 123: 1.42 1.32 1.53; O 79: 0.31 -2.10 -1.59; O 112: -2.53 -0.83 0.32; O 149: -1.59 2.43 0.53; O 158: -2.03 0.57 -2.09; O 143: 0.83 2.18 -1.89; O 166: -1.30 -0.30 2.72; O 150: 2.77 0.20 -1.20; Zn 69: 2.88 0.33 0.90; In 27: 1.24 -2.90 0.16; In 23: -2.39 -1.59 -1.59; In 33: -1.29 2.64 -1.65; O 140: -0.67 -3.05 1.28; In 11: 0.66 0.54 3.28; O 94: 3.02 -1.59 0.72; In 35: -2.40 -2.10 1.96; O 116: 1.32 -1.42 3.33; O 164: 0.58 0.17 -3.86", "about_this_form": ["This form came from a search for H on metal, which usually isn't the lowest at this charge: in r²SCAN a hydroxyl beside a metal–metal bond is often lower."], "atoms": [{"line": "O 1s of atom 79", "is": "the most changed O within 4 Å", "neighbours_(and_how_many_O_each_metal_has)": "In at 2.14 Å (6 O), In at 2.15 Å (4 O), In at 2.22 Å (6 O)", "from_the_defect_Å": 2.65, "in_the_perfect_film": "In at 2.12 Å (5 O), In at 2.15 Å (6 O), In at 2.39 Å (6 O), In at 2.40 Å (6 O)", "moved_from_there_Å": 0.23, "initial-state_shift_in_r²SCAN_eV": 0.23, "of_which_the_change_from_the_perfect_film_eV": -0.31, "shift_with_the_hole_eV": {"r²SCAN": 0.03, "LAK": 0.06, "HSE06": 0.03}}, {"line": "Zn 2p of atom 65", "is": "the nearest metal to an H on metal", "neighbours": "O at 1.92, 1.96 and 1.97 Å; H at 1.72 Å; nearest metal In at 3.05 Å", "from_the_defect_Å": 1.72, "in_the_perfect_film": "O at 1.91, 1.97, 2.04 and 2.07 Å; nearest metal In at 2.85 Å", "moved_from_there_Å": 1.11, "initial-state_shift_in_r²SCAN_eV": 0.45, "of_which_the_change_from_the_perfect_film_eV": 0.28, "shift_with_the_hole_eV": {"r²SCAN": 0.16, "LAK": 0.15, "HSE06": 0.16}}], "other_atoms_within_4_Å": {"columns": "the atom (and its neighbours), its distance from the defect in Å, its initial-state shift in r²SCAN, and the change in that from the perfect film, in eV", "rows": ["In 44 (4 O and 1 H, was 5 O) 1.82 0.46 -0.02", "O 123 (In2Zn) 2.47 -0.40 -0.05", "O 112 (In2Zn2) 2.68 -0.12 0.06", "O 149 (In2Zn2) 2.95 0.25 0.17", "O 158 (In3Zn, was In4) 2.97 0.22 0.03", "O 143 (In4) 3.00 0.23 0.08", "O 166 (In3Zn) 3.03 -0.34 -0.13", "O 150 (In3Zn) 3.03 0.30 0.10", "Zn 69 (4 O) 3.04 0.01 0.17", "In 27 (6 O) 3.16 -0.05 0.04", "In 23 (5 O, was 6 O) 3.28 0.05 -0.04", "In 33 (6 O) 3.37 0.12 0.15", "O 140 (In3Zn) 3.38 0.00 0.00", "In 11 (6 O) 3.39 -0.42 0.03", "O 94 (In3Zn) 3.49 0.11 0.15", "In 35 (5 O) 3.75 -0.10 0.02", "O 116 (In3) 3.85 -0.43 0.04", "O 164 (In3Zn) 3.91 0.69 0.14"]}, "initial-state_shifts_in_r²SCAN_of_the_cell's_96_O": {"mean_change_from_the_perfect_film_of_the_12_within_4_Å_eV": 0.02, "greatest_eV": {"here": 0.71, "at_the_same_sites_in_the_perfect_film": 0.72}, "number_over_+0.8_eV": {"here": 0, "at_the_same_sites_in_the_perfect_film": 0}}, "rough_addition_to_the_shifts_beside_the_defect_if_it_were_alone,_with_no_background_or_free_carriers,_as_a_point_charge_in_the_film's_calculated_static_permittivity_eV": -0.18, "mean_seconds_for_one_hole_on_16_vCPUs,_with_the_last_two_starting_from_r²SCAN's_orbitals": {"the start in PBEsol": 236, "r²SCAN": 426, "LAK": 497, "HSE06": 2470}, "run_times": ["r²SCAN ground state, with core levels and field gradients, in VASP, 2 runs (168 to 169 atoms): 731 to 842 s each on 16 vCPUs (AMD EPYC).", "single points with a core hole in r²SCAN, then LAK, then HSE06, in VASP, 2 runs (169 atoms): 3,101 to 4,161 s each on 16 vCPUs (AMD EPYC, Intel Xeon).", "LAK ground state, with core levels and field gradients, in VASP (169 atoms): 522 s on 16 vCPUs (Intel Xeon).", "HSE06 ground state, with core levels and field gradients, in VASP (169 atoms): 3,018 s on 16 vCPUs (Intel Xeon)."]}